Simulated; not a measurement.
{"formula": "ScTiNi4", "space_group": "F-43m", "property": "electric field gradients and quadrupole couplings", "method": {"name": "r²SCAN", "program": "our DFT code", "known_error": "In our tests on 74 crystals, 83 quadrupole couplings of various elements lay typically 10% from the measured ones, and within 25% four times in five, though small ones can be far off."}, "notes": ["The gradients are for atoms at rest. Vzz is the tensor's principal value of largest size. A coupling is the size of eQVzz/h, for the isotope's tabulated quadrupole moment Q (Stone, IAEA, INDC(NDS)-0833, 2021).", "The gradient at Ni is less sure than the known error says. In our repeats of gradients over 0.3 × 10²¹ V/m² that passed our other checks, our DFT code's and VASP's sizes differed by over a quarter at 17 of 48 sites of Ni and 12 of 44 of Ir, against 4% of all others."], "values": {"sites": {"Sc": {"Vzz_1e21_V_per_m2": 0.0}, "Ti": {"Vzz_1e21_V_per_m2": 0.0}, "Ni": {"Vzz_1e21_V_per_m2": -3.4, "asymmetry": 0.0, "Vzz_axis": "along ⟨111⟩", "isotope": "61Ni", "quadrupole_coupling_size_MHz": 13.3, "highest_NQR_line_MHz": 6.66}}}, "structure": {"cell": {"a": 6.749}, "sites": [["Sc", "4a", 0, 0, 0], ["Ti", "4c", 0.25, 0.25, 0.25], ["Ni", "16e", 0.6247, 0.6247, 0.6247]], "relaxed_in": "r²SCAN", "starting_structure": "a calculated one from the Alexandria database"}, "ground_state": {"method": "r²SCAN", "program": "our DFT code", "energy_above_hull_meV_per_atom": 78, "magnetic_order": "none"}, "notes_on_the_results": {"notes": ["Among the atoms of Ni, Vzz lies along 4 different directions.", "By Löwdin's projections, Ni's d orbitals hold 8.83 electrons, and dxy + dx²−y² − (dxz + dyz)/2 − dz² is +0.03, with z along the axis of Vzz. These counts move charge from anions to cations, so they compare only between sites with like neighbours, and to about 0.03 electron. A positive imbalance makes Vzz more positive, but uneven p orbitals, which aren't counted, often outweigh it."]}, "run_times": {"this_property": ["Our DFT code, r²SCAN single point with electric field gradients, 2 runs (6 atoms): 16 s (13×13×13 k-mesh) and 26 s (17×17×17 k-mesh) on 4 vCPUs (AMD EPYC).", "Our DFT code, r²SCAN single point (6 atoms, 11×11×11 k-mesh): 13 s on 4 vCPUs (AMD EPYC).", "Together these used 3.7 vCPU-minutes."]}}